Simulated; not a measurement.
{"formula": "YbGa2H2", "space_group": "P-3m1", "property": "plasma frequency and Fermi velocity", "method": {"name": "r²SCAN", "program": "The DFT code and BoltzTraP2 26.3.1", "known_error": "In our tests on 28 metals, its plasma frequencies missed the measured ones by 13% in the median and were mostly too high, most of all in the magnets Fe and FeSn, at 1.7 and 2.6 times the measured."}, "notes": ["BoltzTraP2 interpolated the bands from 352 irreducible k-points. The sums over the Fermi surface are at 300 K, without spin–orbit coupling. The plasma frequency is Drude's, unscreened. All electrons are taken to have one mean free path λ, which isn't calculated. Correlations that make electrons heavier are left out.", "The remaining notes are on the crystal's structure and ground state.", "r²SCAN binds trivalent Yb too weakly, by about 0.6 eV for each Yb atom beyond its usual error, and divalent YbCl₂ by 0.4, in our tests against measurement. It also puts Yb's filled 4f levels too high, which narrows the gap of a compound of divalent Yb or closes it."], "values": {"plasma_frequency_eV": 2.11, "rms_fermi_velocity_1e5_m_per_s": 4.54, "resistivity_times_mean_free_path_1e-16_ohm_m2": 54.5, "lowest_plasma_frequency_eV": 1.96, "highest_plasma_frequency_eV": 2.38, "resistivity_times_mean_free_path_along_best_axis_1e-16_ohm_m2": 47.2, "resistivity_times_mean_free_path_along_worst_axis_1e-16_ohm_m2": 59.0}, "structure": {"cell": {"a": 4.215, "c": 4.386}, "sites": [["Yb", "1a", 0, 0, 0], ["Ga", "2d", "1/3", "2/3", 0.4631], ["H", "2d", "1/3", "2/3", 0.0748]], "relaxed_in": "r²SCAN", "starting_structure": "a calculated one from the Alexandria database"}, "ground_state": {"method": "r²SCAN", "program": "dft", "energy_above_hull_meV_per_atom": 17, "magnetic_order": "none"}, "notes_on_the_results": {"notes": ["The plasma frequency is 1.96 eV in the ab plane and 2.38 along c, with a root mean square of 2.11. On their own k-mesh, these sums have 0.11 states per eV and atom at the Fermi level.", "The resistivity times λ is 59.0 × 10⁻¹⁶ Ω m² in the ab plane and 47.2 along c, with a harmonic mean of 54.5.", "The remaining notes are on the crystal's structure and ground state.", "Spin–orbit coupling takes the ground state's density of states at the Fermi level from 0.12 to 0.38 per eV per atom."]}, "run_times": {"this_property": ["r²SCAN single point with band energies, 3 runs (5 atoms, 900 k-points): from 14 s (bands at 131 k-points) to 16 s (bands at 320 k-points) on 4 vCPUs (Intel Xeon), summing to 46 s.", "BoltzTraP2, band interpolation and Boltzmann transport, 2 runs (5 atoms, 8 bands): 13 s (352 irreducible k-points) and 14 s (131 irreducible k-points) on 4 vCPUs (AMD EPYC).", "Together these used 4.9 vCPU-minutes."]}}